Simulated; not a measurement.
{"formula": "Cs2CdH4", "space_group": "Pnma", "property": "electric field gradients and quadrupole couplings", "method": {"name": "r²SCAN", "program": "dft", "known_error": "In our tests on 74 crystals, 83 quadrupole couplings of various elements lay typically 10% from the measured ones, and within 25% four times in five, though small ones can be far off."}, "notes": ["The gradients are for atoms at rest. Vzz is the tensor's principal value of largest size. A coupling is the size of eQVzz/h, for the isotope's tabulated quadrupole moment Q (Stone, IAEA, INDC(NDS)-0833, 2021). A site's number counts its element's sites in the structure's order.", "Our tests had no ²H.", "The remaining notes are on the crystal's structure and ground state.", "The gap in r²SCAN is typically 20 to 30% too narrow, by our tests."], "values": {"sites": {"Cs1": {"Vzz_1e21_V_per_m2": -1.86, "asymmetry": 0.51, "Vzz_axis": "along a", "isotope": "133Cs", "quadrupole_coupling_size_MHz": 0.154, "highest_NQR_line_MHz": 0.032}, "Cs2": {"Vzz_1e21_V_per_m2": 2.15, "asymmetry": 0.09, "Vzz_axis": "at 48° to the line to its nearest atom, an H", "isotope": "133Cs", "quadrupole_coupling_size_MHz": 0.178, "highest_NQR_line_MHz": 0.038}, "Cd": {"Vzz_1e21_V_per_m2": 1.71, "asymmetry": 0.37}, "H1": {"Vzz_1e21_V_per_m2": 0.54, "asymmetry": 0.02, "isotope": "2H", "quadrupole_coupling_size_MHz": 0.037, "highest_NQR_line_MHz": 0.028}, "H2": {"Vzz_1e21_V_per_m2": 0.58, "asymmetry": 0.01, "isotope": "2H", "quadrupole_coupling_size_MHz": 0.04, "highest_NQR_line_MHz": 0.03}, "H3": {"Vzz_1e21_V_per_m2": 0.56, "asymmetry": 0.04, "isotope": "2H", "quadrupole_coupling_size_MHz": 0.039, "highest_NQR_line_MHz": 0.03}}}, "structure": {"cell": {"a": 8.782, "b": 6.522, "c": 11.495}, "sites": [["Cs", "4c", 0.0169, 0.25, 0.1887], ["Cs", "4c", 0.3369, 0.25, 0.9062], ["Cd", "4c", 0.2596, 0.25, 0.5825], ["H", "4c", 0.1935, 0.25, 0.4305], ["H", "4c", 0.4672, 0.25, 0.5937], ["H", "8d", 0.1826, 0.0198, 0.6526]], "relaxed_in": "r²SCAN", "starting_structure": "a calculated one from the Open Quantum Materials Database"}, "ground_state": {"method": "r²SCAN", "program": "dft", "energy_above_hull_meV_per_atom": 0, "magnetic_order": "none"}, "run_times": {"this_property": ["r²SCAN single point with electric field gradients (28 atoms, 72 k-points): 7 s on 16 vCPUs (AMD EPYC)."]}}